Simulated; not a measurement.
{"formula": "NaSc(SeO3)2", "space_group": "Pnma", "property": "the gap in a hybrid made for molecules, with unscreened exchange at long range", "method": {"name": "a long-range corrected hybrid, starting from the crystal as relaxed in r²SCAN", "program": "dft", "settings": {"hybrid": "LC-wPBE"}, "run_in": "LC-ωPBE", "as_run": ["The DFT code calculated the crystal as relaxed in r²SCAN, with no atom moved, in LC-ωPBE, which has no exact exchange at short range and 100% at long range, on PBE."], "in_general": "CAM-B3LYP (Yanai et al., 2004) and LC-ωPBE (Vydrov and Scuseria, 2006) lack a crystal's screening. Spin–orbit coupling and zero-point motion are left out. Allowing for those, in our tests CAM-B3LYP's gaps were 1 to 3 eV too wide in semiconductors and main-group oxides, and LC-ωPBE's 4 to 5, reaching 5 and 7 with partly filled d shells. CAM-B3LYP was within about 1 eV in alkali halides and alkaline-earth fluorides. The DFT code gives the levels and the moments. Our own scripts find the band edges, taking levels between the k-mesh's points from a like hybrid of shorter range."}, "notes": ["The DFT code calculated the crystal as relaxed in r²SCAN, with no atom moved, in LC-ωPBE, which has no exact exchange at short range and 100% at long range, on PBE."], "structure": {"cell": {"a": 12.793, "b": 5.497, "c": 8.149}, "sites": [["Na", "4c", 0.1073, 0.25, 0.0129], ["Sc", "4c", 0.4008, 0.25, 0.2008], ["Se", "4c", 0.2081, 0.25, 0.4952], ["Se", "4c", 0.4293, 0.25, 0.7826], ["O", "4c", 0.336, 0.25, 0.4383], ["O", "4c", 0.476, 0.25, 0.9766], ["O", "8d", 0.0037, 0.5131, 0.1974], ["O", "8d", 0.2102, 0.0079, 0.625]], "relaxed_in": "r²SCAN", "starting_structure": "a measured one from the Crystallography Open Database"}, "values": {"band_gap_by_LC-ωPBE_in_eV": 10.84}, "notes_on_the_results": {"notes": ["Band gap (LC-ωPBE): 10.84 eV, indirect, from Γ to a point near k = (0, 0, 0.33). At their nearest, the two edges' k-points lie 0.26 Å⁻¹ apart. The least direct gap is 10.89 eV, at Γ. r²SCAN's own gap is 4.32 eV, from Γ to the zone-boundary point k = (0, 0, 0.5), and its least direct gap is 4.37 eV. Here k is in the reciprocal axes of the conventional cell."]}, "run_times": {"this_calculation": ["LC-ωPBE single point (40 atoms, 18 k-points): 1.9 min on 32 vCPUs (AMD EPYC).", "The DFT code, double-range-separated hybrid single point with band energies (40 atoms, 18 k-points, bands at 6 k-points): 5.3 min on 32 vCPUs (AMD EPYC).", "Together these used 3.9 vCPU-hours."]}}